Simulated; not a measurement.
{"formula": "C6H4F2O", "space_group": "P2_12_12_1", "property": "band gap", "method": {"name": "HSE06, without phonons or spin–orbit coupling, but for the values that name the coupling", "program": "dft", "known_error": "In our tests on crystals of molecules or rare-gas atoms, HSE06's gap was 2 to 4.6 eV narrower than our G₀W₀'s and 3.8 narrower than one measured band gap, though 0.3 above one edge of absorption."}, "notes": ["HSE06's band edges were sought on its k-mesh, at points where the ground state's bands lie at or near their edges, and where its own levels pointed to a narrower gap. So a place that symmetry doesn't fix is usually taken from those bands, and is only rough.", "Coordinates of k are in the reciprocal axes of the conventional cell."], "values": {"band_gap_eV": 5.34, "gap_type": "indirect", "valence_top_at": "near k = (0.32, 0.22, 0)", "conduction_bottom_at": "Γ", "least_direct_gap_eV": 5.43, "least_direct_gap_at": "Γ", "band_gap_with_spin_orbit_eV": 5.34}, "structure": {"cell": {"a": 4.859, "b": 10.002, "c": 10.41}, "sites": [["C", "4a", 0.0659, 0.0658, 0.4296], ["C", "4a", 0.0816, 0.8133, 0.314], ["C", "4a", 0.1237, 0.4668, 0.0391], ["C", "4a", 0.1204, 0.3417, 0.0953], ["C", "4a", 0.2252, 0.0907, 0.7796], ["C", "4a", 0.2382, 0.9669, 0.8374], ["H", "4a", 0.0914, 0.7147, 0.2717], ["H", "4a", 0.0652, 0.111, 0.71], ["H", "4a", 0.2259, 0.2348, 0.4831], ["H", "4a", 0.2727, 0.2684, 0.0673], ["O", "4a", 0.0486, 0.1875, 0.4865], ["F", "4a", 0.0532, 0.8712, 0.8064], ["F", "4a", 0.1832, 0.5016, 0.4509]], "relaxed_in": "r²SCAN+rVV10", "starting_structure": "a measured one from the Crystallography Open Database"}, "ground_state": {"method": "r²SCAN+rVV10", "program": "dft", "energy_above_hull_meV_per_atom": 311, "band_gap_eV": 4.5, "magnetic_order": "none"}, "notes_on_the_results": {"notes": ["Spin–orbit coupling doesn't change the gap in r²SCAN on this structure, and so is taken not to change HSE06's.", "The remaining notes are on the crystal's structure and ground state.", "Its volume ends 8% smaller than in the measured structure from which it began. The calculation leaves out thermal and zero-point expansion."]}, "run_times": {"this_property": ["HSE06 single point with band energies (52 atoms, 12 k-points, bands at 5 k-points): 71 s on 16 vCPUs (Intel Xeon).", "r²SCAN single point (52 atoms, 24 k-points): 37 s on 4 vCPUs (Intel Xeon).", "r²SCAN single point (52 atoms, 84 k-points): 22 s on 16 vCPUs (Intel Xeon).", "r²SCAN single point with band energies, 3 runs (52 atoms, 24 k-points): from 18 s (bands at 14 k-points) to 25 s (bands at 59 k-points) on 16 vCPUs (Intel Xeon), summing to 61 s.", "r²SCAN+SOC single point with band energies (52 atoms, 24 k-points, with a search for the band edges over many further k-points): 2.7 min on 16 vCPUs (Intel Xeon).", "Together these used 86 vCPU-minutes.", "Of these, the runs added for a study of the band edges with spin–orbit coupling (methods run: r²SCAN, r²SCAN+SOC) used 68 vCPU-minutes.", "A calculation may also rest on runs that weren't added for it."]}}